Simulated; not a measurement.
{"formula": "Ba2Ta2O7", "space_group": "Cmcm", "property": "elastic stiffness", "method": {"name": "r²SCAN, from the stresses under strains of about 1% with the atoms relaxed, at 0 K", "program": "our DFT code", "known_error": "In our tests of r²SCAN on semiconductors and insulators without moments, the bulk modulus was typically 6% from the measured one (167 crystals), and the shear modulus 4%, mostly too high (57)."}, "notes": ["The constants are the independent ones, in Voigt's notation, with x along a and y in the plane of a and b.", "The first three moduli are a polycrystal's, as Hill's means of Reuss's and Voigt's bounds, and they give the sound speeds and the Debye temperature. The hydrostatic bulk modulus is a single crystal's, in the limit of zero pressure. The minimum conductivity is Cahill's estimate of what vibrations alone would carry in the same solid fully disordered, at high temperature, and isn't the crystal's.", "An elastically stable crystal can still have unstable vibrations.", "The values leave out spin–orbit coupling.", "The remaining notes are on the crystal's structure and ground state.", "In a wide-gap oxide of Ti, V, Nb, Ta, Mo or W, the gap in r²SCAN is typically 0 to 15% below the measured edge of absorption, by our tests."], "caution": "The crystal's structure or ground state is in some doubt; see the notes after the results.", "structure": {"cell": {"a": 4.042, "b": 27.365, "c": 5.882}, "sites": [["Ba", "4c", 0, 0.2962, 0.25], ["Ba", "4c", 0, 0.5528, 0.25], ["Ta", "4c", 0, 0.1614, 0.25], ["Ta", "4c", 0, 0.9436, 0.25], ["O", "4a", 0, 0, 0], ["O", "4c", 0, 0.45, 0.25], ["O", "4c", 0, 0.6518, 0.25], ["O", "8f", 0, 0.1012, 0.5022], ["O", "8f", 0, 0.2071, 0.022]], "relaxed_in": "r²SCAN", "starting_structure": "a calculated one from the Materials Project"}, "values": {"bulk_modulus_GPa": 109, "shear_modulus_GPa": 67.3, "young_modulus_GPa": 167, "poisson_ratio": 0.24, "elastically_stable": true, "elastic_constants_GPa": {"C11": 324, "C12": 44.2, "C13": 120, "C22": 115, "C23": 48.5, "C33": 245, "C44": 35.7, "C55": 115, "C66": 62.9}, "density_g_per_cm3": 7.64, "hydrostatic_bulk_modulus_GPa": 93.8, "bulk_modulus_bounds_GPa": [93.8, 123], "shear_modulus_bounds_GPa": [60.4, 74.3], "universal_anisotropy_index": 1.5, "bulk_over_shear_modulus": 1.61, "young_moduli_along_x_y_z_GPa": [262, 104, 192], "linear_compressibilities_along_x_y_z_per_TPa": [1.36, 7.33, 1.96], "longitudinal_sound_speed_km_per_s": 5.09, "transverse_sound_speed_km_per_s": 2.97, "mean_sound_speed_km_per_s": 3.29, "debye_temperature_K": 399, "minimum_lattice_thermal_conductivity_W_per_m_K": 1.0}, "ground_state": {"method": "r²SCAN", "program": "our DFT code", "energy_above_hull_meV_per_atom": 14, "magnetic_order": "none"}, "notes_on_the_results": {"notes": ["The remaining notes are on the crystal's structure and ground state.", "Only estimates put some other structures of this formula higher, so one may still be lower. They rest partly on a stored DFT result in VASP's r²SCAN, shifted by a fit to the scale of our DFT code's r²SCAN, and partly on a structure that a learned potential relaxed, and DFT didn't."]}, "run_times": {"this_property": ["Our DFT code, r²SCAN relaxation in a fixed cell for the elastic constants, 7 runs (22 atoms, 80 k-points): from 17 s (1 step) to 4.9 min (6 steps) on 4 vCPUs, summing to 18 min."]}}